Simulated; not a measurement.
{"formula": "HoPO4", "space_group": "I4_1/amd", "property": "band gap under pressure", "method": {"name": "r²SCAN, from cells of slightly less and more volume with the shape and atoms relaxed, at 0 K", "program": "our DFT code", "known_error": "In our tests of r²SCAN on nine mostly stiff crystals without moments, the gap's dE/d ln V was on average 1.0 eV from the measured one and its dE/dP 7 meV per GPa, though a soft crystal's error per GPa can be many times that; none of those tests used our PAW files with 4f in the core."}, "notes": ["With 4f held in the core, the band edges are those of the other electrons, and the real crystal may have a 4f level between them.", "The remaining notes are on the crystal's structure and ground state.", "Ho is calculated as trivalent, with its 4f electrons held in the core, so their moment and levels are left out. Its PAW file is pslibrary's, regenerated with an added f projector that was set by agreement with VASP.", "The gap in r²SCAN is usually too narrow, but the 4f levels that are left out, above all Pr's and Tb's, can really lie inside a wide gap, and make the real one narrower still."], "caution": "Some of these results are doubtful; see the notes after them.", "structure": {"origin_choice": 2, "cell": {"a": 6.862, "c": 5.993}, "sites": [["Ho", "4a", 0, 0.75, 0.125], ["P", "4b", 0, 0.25, 0.375], ["O", "16h", 0, 0.0746, 0.2146]], "relaxed_in": "r²SCAN", "starting_structure": "a measured one from the Crystallography Open Database"}, "values": {"gap_slope_with_pressure_meV_per_GPa": null, "gap_slope_with_log_volume_eV": null, "least_direct_gap_slope_with_log_volume_eV": -7.95, "hydrostatic_bulk_modulus_GPa": 155}, "measured": ["The measured bulk modulus is 152 GPa, at room temperature, by x-ray diffraction under pressure, on a single crystal (Gomis et al., arXiv:1705.10721, 2017).", "A bulk modulus that is fitted to volumes under pressure depends on how fast the fit lets it rise with pressure, and can be off by several per cent. At room temperature it also tends to lie below its value at 0 K.", "Measured: bulk modulus 152 GPa (zircon, single crystal, 300 K, high-pressure single-crystal XRD)."], "ground_state": {"method": "r²SCAN", "program": "our DFT code", "energy_above_hull_meV_per_atom": 0, "band_gap_eV": 6.88, "magnetic_order_without_4f_moments": "none"}, "notes_on_the_results": {"notes": ["With 2% less and more volume (steps of 0.02 in ln V), and the shape and atoms relaxed, the pressure changes by +3.29 and −2.92 GPa, which is a bulk modulus of 155 GPa. Each 1% of volume changes a by 0.42% and c by 0.17%.", "The r²SCAN gap changes by +88 meV when squeezed and by −123 meV when stretched. Those make no single slope, as the bottom of the conduction bands moves to another k-point when stretched. The squeezed side alone gives a dE/d ln V of −4.42 eV and the stretched side −6.15, and neither counts as a result.", "The least direct gap changes by +159 meV when squeezed and by −158 meV when stretched, so its dE/d ln V is −7.95 eV and its dE/dP is 51.2 meV per GPa.", "The remaining notes are on the crystal's structure and ground state.", "Learned potentials relaxed some other structures of this formula and put them higher, and DFT didn't calculate them, so one may still be lower."]}, "run_times": {"this_property": ["Our DFT code, r²SCAN relaxation in a fixed cell, 5 runs (12 atoms, 256 k-points): from 4 s (1 step) to 8 s (3 steps) on 16 vCPUs (AMD EPYC), summing to 32 s.", "Our DFT code, r²SCAN single point with band energies, 3 runs (12 atoms, 4×4×4 k-mesh): from 8 s (bands at 40 k-points) to 9 s (bands at 39 k-points) on 4 vCPUs (AMD EPYC), summing to 25 s.", "Together these used 10 vCPU-minutes."]}}